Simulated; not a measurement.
{"formula": "K2PuS3", "space_group": "C2/m", "property": "electric field gradients and quadrupole couplings", "method": {"name": "r²SCAN+rVV10", "program": "dft", "known_error": "In our tests on 74 crystals, none a known magnet or with a U, 83 quadrupole couplings lay typically 10% from the measured ones, but small ones can be far off, and in four salts with nearly degenerate d orbitals Fe's Mössbauer splittings were mostly 1.6 to 3 times too large."}, "notes": ["The gradients are for atoms at rest. Vzz is the tensor's principal value of largest size. A coupling is the size of eQVzz/h, for the isotope's tabulated quadrupole moment Q (Stone, IAEA, INDC(NDS)-0833, 2021). A site's number counts its element's sites in the structure's order.", "Spin–orbit coupling is left out, which can move the gradients at and beside Pu. In our tests it moved some heavy elements' by next to nothing, and Bi's in Bi₂Se₃ by over half.", "The gradients are those of the magnetic state, whose order, uneven filling of the orbitals or slight distortion can give a site a gradient or an asymmetry that the structure's symmetry forbids. Where it makes a site's atoms differ, the largest is given. An NQR line leaves out the hyperfine field of that order, which would split it.", "The remaining notes are on the crystal's structure and ground state.", "A partly filled 5f shell has several states in r²SCAN, and a calculation can end in one that is up to 0.1 eV per atom above the lowest, with another gap and another ranking of the magnetic orders.", "r²SCAN puts the filled 5f levels of plutonium too high and the empty ones too low, so the real gap may be much wider than r²SCAN's.", "With spin–orbit coupling a gap in r²SCAN+rVV10 is usually too narrow, so it needn't be nearer the real one than the gap without.", "r²SCAN+rVV10 can choose the wrong magnetic order, or give one to a crystal that really has none."], "caution": "The crystal's structure or ground state is in some doubt; see the notes after the results.", "values": {"sites": {"K1": {"Vzz_1e21_V_per_m2": -3.22, "asymmetry": 0.29, "Vzz_axis": "at 13° to its shortest bond (to S)", "isotope": "39K", "quadrupole_coupling_size_MHz": 4.7, "highest_NQR_line_MHz": 2.38}, "K2": {"Vzz_1e21_V_per_m2": 1.91, "asymmetry": 0.19, "Vzz_axis": "at 67° to its shortest bond (to S)", "isotope": "39K", "quadrupole_coupling_size_MHz": 2.78, "highest_NQR_line_MHz": 1.4}, "K3": {"Vzz_1e21_V_per_m2": -2.05, "asymmetry": 0.5, "Vzz_axis": "at 41° to its shortest bond (to S)", "isotope": "39K", "quadrupole_coupling_size_MHz": 2.99, "highest_NQR_line_MHz": 1.56}, "Pu": {"Vzz_1e21_V_per_m2": null}, "S1": {"Vzz_1e21_V_per_m2": -2.76, "asymmetry": 0.18, "isotope": "33S", "quadrupole_coupling_size_MHz": 4.63, "highest_NQR_line_MHz": 2.33}, "S2": {"Vzz_1e21_V_per_m2": -1.68, "asymmetry": 0.24, "isotope": "33S", "quadrupole_coupling_size_MHz": 2.81, "highest_NQR_line_MHz": 1.42}}}, "structure": {"cell": {"a": 7.192, "b": 12.566, "c": 7.614, "beta": 108.89}, "sites": [["K", "2a", 0, 0, 0], ["K", "2d", 0, 0.5, 0.5], ["K", "4g", 0, 0.3465, 0], ["Pu", "4h", 0, 0.1677, 0.5], ["S", "4i", 0.196, 0, 0.7036], ["S", "8j", 0.2429, 0.1876, 0.2917]], "relaxed_in": "r²SCAN+rVV10", "starting_structure": "a calculated one from the Alexandria database"}, "ground_state": {"method": "r²SCAN+rVV10", "program": "dft", "energy_above_hull_meV_per_atom": 0, "magnetic_order": "ferromagnetic", "kind_of_order_is_decided_in_this_method": false}, "notes_on_the_results": {"notes": ["In 10²¹ V/m², Vzz comes out as −13.6 (asymmetry 0.67) at Pu. That isn't given as a value, since the f shell may be partly filled, and this calculation can't be relied on for which of its orbitals are filled.", "The remaining notes are on the crystal's structure and ground state.", "The ground state's moments on plutonium are the spins alone, without the orbital moments that spin–orbit coupling brings. The real moments on plutonium, and their order, may be quite different, or they may vanish.", "The magnetic order is undecided, since the lowest states are too close to rank with confidence."]}, "run_times": {"this_property": ["r²SCAN+rVV10 single point with electric field gradients (12 atoms, 160 k-points, spin-polarised): 44 s on 16 vCPUs (AMD EPYC)."]}}